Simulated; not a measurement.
{"formula": "Ba4La3F17", "space_group": "P1", "property": "point defect", "of": {"defect": "Y on Ba's site", "site": ["Ba", "1a", 0.4296, 0.8388, 0.6953]}, "method": {"name": "HSE06 supercell at one k-point, with the atoms held where r²SCAN left them after a search in PBEsol, and corrected for its size", "program": "VASP 6.6.1, with our DFT code for the band gap and the permittivities, and pydefect 0.10.1 for the correction"}, "notes": ["Only the nearest neighbours are listed, so longer bonds may be left out.", "The remaining notes are on the crystal's structure and ground state.", "The gap of a halide in r²SCAN is typically 25 to 35% too narrow, by our tests."], "caution": "Some of these results are doubtful; see the notes after them.", "values": {"host_band_gap_eV": 8.28, "stable_charges": [1, 0, -1], "transition_levels": [{"charges": "+1/0", "above_valence_band_eV": 7.33, "below_conduction_band_eV": 0.95}, {"charges": "0/-1", "above_valence_band_eV": 7.36, "below_conduction_band_eV": 0.91}]}, "structure": {"cell": {"a": 9.575, "b": 9.58, "c": 9.618, "alpha": 73.19, "beta": 72.69, "gamma": 72.92}, "sites": [["Ba", "1a", 0, 0, 0], ["Ba", "1a", 0.0385, 0.6337, 0.7905], ["Ba", "1a", 0.4296, 0.8388, 0.6953], ["Ba", "1a", 0.4717, 0.473, 0.4725], ["Ba", "1a", 0.6248, 0.7884, 0.0478], ["Ba", "1a", 0.6755, 0.4254, 0.8497], ["Ba", "1a", 0.7802, 0.0441, 0.6344], ["Ba", "1a", 0.8422, 0.6804, 0.425], ["La", "1a", 0.1157, 0.2763, 0.5822], ["La", "1a", 0.1969, 0.8938, 0.3498], ["La", "1a", 0.2624, 0.5638, 0.1227], ["La", "1a", 0.3387, 0.2129, 0.9074], ["La", "1a", 0.5791, 0.1249, 0.2713], ["La", "1a", 0.9097, 0.3534, 0.1942], ["F", "1a", 0.0092, 0.5758, 0.116], ["F", "1a", 0.0648, 0.2899, 0.9604], ["F", "1a", 0.0849, 0.7787, 0.2252], ["F", "1a", 0.1178, 0.0472, 0.5296], ["F", "1a", 0.1815, 0.4914, 0.3946], ["F", "1a", 0.1888, 0.762, 0.9057], ["F", "1a", 0.2053, 0.3045, 0.1642], ["F", "1a", 0.2261, 0.0891, 0.7778], ["F", "1a", 0.2441, 0.3903, 0.6911], ["F", "1a", 0.2735, 0.992, 0.0828], ["F", "1a", 0.2805, 0.7198, 0.5664], ["F", "1a", 0.3502, 0.4618, 0.9009], ["F", "1a", 0.3792, 0.6889, 0.2481], ["F", "1a", 0.3842, 0.199, 0.4781], ["F", "1a", 0.4348, 0.9413, 0.3254], ["F", "1a", 0.4749, 0.6575, 0.9536], ["F", "1a", 0.4844, 0.3915, 0.19], ["F", "1a", 0.518, -0.0018, 0.8255], ["F", "1a", 0.541, 0.149, 0.03], ["F", "1a", 0.5613, 0.2816, 0.7122], ["F", "1a", 0.5984, 0.5975, 0.5995], ["F", "1a", 0.6526, 0.9442, 0.4826], ["F", "1a", 0.6977, 0.2483, 0.3842], ["F", "1a", 0.7101, 0.566, 0.2821], ["F", "1a", 0.7242, 0.748, 0.7438], ["F", "1a", 0.7579, 0.9072, 0.1907], ["F", "1a", 0.7814, 0.2275, 0.0888], ["F", "1a", 0.8076, 0.5287, 0.9924], ["F", "1a", 0.8703, 0.8792, 0.8751], ["F", "1a", 0.8996, 0.1917, 0.7596], ["F", "1a", 0.9351, 0.4864, 0.6631], ["F", "1a", 0.9318, 0.3595, 0.4335], ["F", "1a", 0.9867, 0.0822, 0.2741], ["F", "1a", 0.9857, 0.8138, 0.5294]], "relaxed_in": "r²SCAN", "starting_structure": "a guess, made by putting other elements into another crystal's structure, and relaxing or resizing it with learned potentials"}, "ground_state": {"method": "r²SCAN", "program": "our DFT code", "energy_above_hull_meV_per_atom": 0, "magnetic_order": "none"}, "notes_on_the_results": {"notes": ["Charges from +1 to −1 were calculated, in a supercell of 48 atoms whose images lie 9.6 Å apart. There, at one mean-value k-point, away from Γ, VASP relaxed 14 defect structures with PBEsol, and then, with r²SCAN, the best at each charge that the defect held. A relaxation stops, often at its first step in the second functional, once it is predicted to gain under 4 meV more in the first or 8 meV in the second, and that gain is counted. One that runs out of steps may have up to 50 meV left. The size correction (after Kumagai and Oba) uses a static permittivity of 13.8 to 17.8 by axis. Of three sites it is on the one that is lowest at a charge of +1, by 0.03 and 0.14 eV in PBEsol. Its other charges were started only there, and on another site its levels may differ. Of the eight sites that Ba has, only three were calculated.", "VASP then ran HSE06 on three of the defect's structures and on the perfect cell, with the atoms held. Those are the states that were stable in r²SCAN or might become so, and the hybrid hasn't tested any other charge. The valence-band top is the perfect cell's highest level, moved by r²SCAN's step from its k-point to the true top, and the gap of 8.3 eV is HSE06's by our DFT code.", "As the Fermi level rises through the gap, the defect's charge goes from +1 to 0, then −1. (+1/0) lies 7.33 eV above the valence-band top and 0.95 eV below the conduction-band bottom. (0/−1) lies 7.36 eV above the valence-band top and 0.91 eV below the conduction-band bottom.", "Counting from the valence-band top, the study from r²SCAN's energies, in the same gap, has (+1/0) at 7.10 eV; (0/−1) at 7.27 eV.", "At a charge of +1, it has 8 F at 2.27 to 2.55 Å, where Ba had 8 F at 2.64 to 2.84 Å, and lies 0.3 Å off the site, and 2 F atoms have moved 0.7 Å towards the defect's site. At a charge of 0, with one unpaired electron and 79% of the atoms' spin on three La, it has 8 F at 2.25 to 2.53 Å, where Ba had 8 F at 2.64 to 2.84 Å, and lies 0.3 Å off the site, and 2 F atoms have moved 0.7 Å towards the defect's site. At a charge of −1, it has 8 F at 2.25 to 2.46 Å, where Ba had 8 F at 2.64 to 2.84 Å, and lies 0.3 Å off the site.", "Much of the conduction-band bottom lies on La, whose 4f levels r²SCAN misplaces, so the defect's levels are less sure than usual.", "In r²SCAN another spin lay about as low at a charge of −1. The hybrid wasn't run with that spin, so such a charge may be more stable than it seems here.", "The charge 0 is stable by only 0.02 eV, which is within this method's error, so it may not be stable at all. HSE06 often makes so wide a gap too narrow, by a few tenths of an eV or, in the widest, by over 2 eV, so levels may lie further from one edge or both than is given, and one just inside the true gap may be missed."], "on_the_method": {"known_error": "Twenty donors' levels were 0.13 eV from measured ones on average, but the eight deeper than 0.1 eV were 0.3 off and the worst 1.2."}}, "run_times": {"this_property": ["Our DFT code, r²SCAN single point (48 atoms, 12 k-points): 8 s on 16 vCPUs (AMD EPYC).", "Our DFT code, HSE06 single point with band energies (48 atoms, 8 k-points, bands at 1 k-point): 7.0 min on 32 vCPUs (Intel Xeon).", "Our DFT code, r²SCAN single point with band energies (48 atoms, 3×3×3 k-mesh, bands at 4 k-points): 21 s on 16 vCPUs (Intel Xeon).", "Our DFT code, r²SCAN DFPT Γ-point phonons, permittivity and Born charges with their ground state (48 atoms, 12 k-points, further k-points of its own for the field's response): 6.0 min on 16 vCPUs (Intel Xeon).", "pydefect, finite-size charge corrections, 16 runs: 2 to 3 s each on 4 vCPUs (AMD EPYC), summing to 39 s.", "Its runs, timed or not, include those on the perfect crystal, and the semilocal search for the defect's structures."]}}